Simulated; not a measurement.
{"material": "AlN with Mg on 12.5% of the cation sites and Zr on 12.5% of the cation sites, with the dopants filling adjacent basal planes in turn, stress-free", "series": ["AlN with 6 Mg on cation sites and 6 Zr on cation sites, in a cell of 48 formula units, stress-free: the dopants' arrangement changes", "AlN with n Mg on cation sites and n Zr on cation sites, in a cell of 48 formula units, with the dopants filling adjacent basal planes in turn, stress-free: the number n changes"], "method": "Plane-wave PAW DFT in our DFT code, with static nuclei, in a neutral periodic cell of 48 formula units, Al36Mg6Zr6N48. Structures were searched with the learned potential PET-MAD, which also proposed the steps, and relaxed on r²SCAN+rVV10's forces at the k-point (¼, ¼, ¼). Values in r²SCAN, PBEsol and LDA are each relaxed again in that functional, on its own lattice, and HSE06's are single points on the r²SCAN+rVV10 structures. Energies, gaps and charges are taken on four k-points that include Γ, after a search for lower electronic states, which also tries spin in the main method, and in the others if the gap is narrow. A gap is between the last filled and the first empty level there, a defect's included. The smooth cutoff is centred at 570 eV, or 510 eV in HSE06. The cell's size and c/a are free, and it keeps its hexagonal shape. Coordinations are Hoppe's effective ones, with their weighted bond lengths. The dopants' and vacancies' sites aren't searched again in the reversed state, so it can differ in energy. Uniform reversal is a climbing elastic band on which the columns of atoms along c are held in step. The atoms are otherwise free. A barrier is its top over the starting state. That top wasn't tested for a second unstable direction, so a lower way may lie beside it. The polarisation is half the charge that a reversal moves along c, by Berry phases. Those phases, and the images' and the reversed state's energies, are at (¼, ¼, ¼). The steepest slope is the field along c at which the band's own path would run downhill throughout. Nothing is relaxed in a field, so it only estimates the intrinsic coercive field. Real films switch by nuclei and moving walls, at lower fields. The free path holds no atoms, and its barrier depends on the cell's size. It was searched with PET-MAD, on which its way between the saddles rests. The other methods have only the saddle that is highest in the main one.", "known_errors": ["The checks against measurements give mean differences, for r²SCAN+rVV10 unless another method is named. Our marks were set beforehand. A value's is in brackets, and changes between compositions or stresses have to be within 50% of their size, with 80% going the right way.", "The polarisation, against the remanent one of AlScN, AlBN, AlYN, AlGdN, GaScN and ZnMgO films: 7% off on 15 values (mark 10%); the changes are 37% off; 6 of 6 go the right way. This met our marks.", "The steepest slope of a uniform reversal's energy against its polarisation, in stress-free cells, against alloy films' coercive fields: 4.0 times as large on 9 values (mark 50%). This missed our marks. In clamped AlScN it's 6 times. Films switch by nuclei and moving walls.", "That slope's relative changes, against those of coercive fields: the changes are 39% off; 12 of 14 go the right way. This met our marks.", "Barriers have no measured values. Other dopants weren't checked, nor the effects of vacancies.", "VASP's r²SCAN+rVV10 differs by 1% on 6 barriers (of 228 meV per formula unit on average).", "In undoped crystals, on 24 barriers (of 409 meV per formula unit on average), the differences from the RPA are 3% for r²SCAN+rVV10, 4% for r²SCAN, 8% for PBEsol, 4% for LDA and 2% for HSE06.", "The free path is searched twice, the second time harder, and the lower sound one is kept. ", "Our DFT code warns that the Berry phases' mesh is coarse, but 2×2×4 k-points changed 7 polarisations by 0.2% at most.", "Another quasi-random arrangement of the dopants changed 12 uniform barriers by 4% on average, and 19 meV per formula unit at most."], "starting_state": {"r²SCAN+rVV10": {"a_A": 3.179, "c_A": 5.137, "c_over_a": 1.616, "mean_u": 0.3799, "least_and_most_buckling_of_a_column_A": [0.54, 0.7], "volume_per_cation_site_A3": 22.48, "by_element": {"Mg": {"coordination": 3.9, "bond_A": 2.015, "bader_charge_e": 1.69}, "Al": {"coordination": 4.0, "bond_A": 1.911, "bader_charge_e": 2.49}, "Zr": {"coordination": 3.8, "bond_A": 2.023, "bader_charge_e": 2.21}, "N": {"coordination": 3.9, "bond_A": 1.934, "bader_charge_e": -2.36}}}, "gap_eV": {"r²SCAN+rVV10": 2.46, "HSE06": 3.19}}, "uniform_reversal": {"by the layered hexagonal structure": {"motion": "Each buckled layer flattens, and buckles the other way.", "barrier_meV_per_formula_unit": {"r²SCAN+rVV10": 176.2, "r²SCAN": 184.8, "PBEsol": 145.0, "LDA": 143.4, "HSE06": 168.7}, "polarisation_uC_per_cm2": {"r²SCAN+rVV10": 126.7, "r²SCAN": 126.4, "PBEsol": 125.6, "LDA": 127.6}, "steepest_slope_as_a_field_there_and_back_MV_per_cm": {"r²SCAN+rVV10": [25.9, 25.9], "r²SCAN": [26.7, 26.7], "PBEsol": [21.7, 21.7], "LDA": [22.4, 21.8]}, "reversed_state's_energy_meV_per_formula_unit": {"r²SCAN+rVV10": 0.0, "r²SCAN": 0.0, "PBEsol": 0.0, "LDA": 0.0}, "r²SCAN+rVV10": {"anions'_mean_travel_against_the_cations_A": 1.234, "effective_charge_of_an_anion_over_that_travel_e": -2.88, "images": {"charge_switched_uC_per_cm2": [0.0, 7.6, 19.4, 36.8, 60.7, 90.7, 127.7, 162.8, 192.7, 216.5, 233.9, 245.8, 253.4], "energy_meV_per_formula_unit": [0.0, 16.6, 59.3, 114.5, 159.6, 176.0, 168.7, 176.0, 159.7, 114.8, 59.7, 16.7, 0.0], "largest_force_left_eV_per_A": 0.05}}, "top": {"r²SCAN+rVV10": {"a_A": 3.38, "c_A": 4.337, "c_over_a": 1.283, "mean_u": 0.5321, "least_and_most_buckling_of_a_column_A": [-0.16, -0.12], "volume_per_cation_site_A3": 21.45, "by_element": {"Mg": {"coordination": 3.9, "bond_A": 1.976, "bader_charge_e": 1.7}, "Al": {"coordination": 4.5, "bond_A": 1.972, "bader_charge_e": 2.51}, "Zr": {"coordination": 4.3, "bond_A": 2.035, "bader_charge_e": 2.3}, "N": {"coordination": 4.4, "bond_A": 1.981, "bader_charge_e": -2.38}}}, "gap_eV": {"r²SCAN+rVV10": 2.96, "HSE06": 3.74}}}}, "lowest_free_path_found": {"search": "PET-MAD relaxed 10 paths, towards 1 reversed state. The one that was kept, by its r²SCAN+rVV10 top, began as the route by the layered hexagonal structure, taken by single columns. It has 24 high summits in PET-MAD, of which r²SCAN+rVV10 refined 2.", "barrier_meV_per_formula_unit": {"r²SCAN+rVV10": 70.9, "r²SCAN": 68.3, "PBEsol": 68.7, "LDA": 70.9, "HSE06": 67.2}, "r²SCAN+rVV10": {"barrier_eV_per_cell": 3.4, "barrier_over_the_lowest_uniform_one": 0.4, "columns_at_the_top": {"under a fifth of the way": 11, "on their way": 1, "over four fifths of the way": 12}}, "top": {"r²SCAN+rVV10": {"a_A": 3.18, "c_A": 5.205, "c_over_a": 1.637, "mean_u": 0.5071, "least_and_most_buckling_of_a_column_A": [-0.71, 0.73], "volume_per_cation_site_A3": 22.78, "by_element": {"Mg": {"coordination": 3.8, "bond_A": 2.006, "bader_charge_e": 1.69}, "Al": {"coordination": 3.9, "bond_A": 1.908, "bader_charge_e": 2.49}, "Zr": {"coordination": 3.8, "bond_A": 2.025, "bader_charge_e": 2.24}, "N": {"coordination": 3.9, "bond_A": 1.93, "bader_charge_e": -2.36}}}, "gap_eV": {"r²SCAN+rVV10": 2.45, "HSE06": 3.19}}}, "changes": {"from": "AlN with Mg on 12.5% of the cation sites and Zr on 12.5% of the cation sites, stress-free", "the barrier to uniform reversal by the layered hexagonal structure, in meV per formula unit": {"r²SCAN+rVV10": 55.0, "r²SCAN": 54.8, "PBEsol": 53.4, "LDA": 55.5, "HSE06": 51.1, "methods_agree_on_the_sign": "yes"}, "the barrier on the lowest free path found, in meV per formula unit": {"r²SCAN+rVV10": 5.1, "r²SCAN": 5.6, "PBEsol": 5.6, "LDA": 4.8, "HSE06": 4.7, "methods_agree_on_the_sign": "yes"}, "the polarisation that reverses by the layered hexagonal structure, in μC/cm²": {"r²SCAN+rVV10": 9.1, "r²SCAN": 8.5, "PBEsol": 9.5, "LDA": 10.5, "methods_agree_on_the_sign": "yes"}}, "r²SCAN+rVV10_structure_at_the_top_by_the_layered_hexagonal_structure": {"cell_A": [[10.139, 0.0, 0.0], [0.0, 11.708, 0.0], [0.0, 0.0, 8.673]], "fractional_positions": {"Mg": "0.0001 0.0002 0.9574; 0.1675 0.2516 0.9597; 0.4992 0.2515 0.9596; 0.3333 0.4972 0.9596; 0.6666 0.0001 0.9574; 0.8333 0.7542 0.9567", "Al": "0.0060 0.1630 0.2199; 0.1712 0.4135 0.2207; 0.9925 0.9999 0.4666; 0.1658 0.2494 0.4645; 0.0066 0.1650 0.7039; 0.1700 0.4147 0.7027; 0.9941 0.6696 0.2330; 0.1620 0.9201 0.2328; 0.0038 0.4991 0.4570; 0.1679 0.7503 0.4569; 0.9951 0.6667 0.6925; 0.1651 0.9196 0.6925; 0.3333 0.1736 0.2197; 0.4954 0.4135 0.2205; 0.3333 0.0034 0.4571; 0.5008 0.2494 0.4645; 0.3333 0.1720 0.7038; 0.4966 0.4146 0.7028; 0.3334 0.6617 0.2293; 0.5046 0.9201 0.2330; 0.3334 0.4977 0.4636; 0.4988 0.7503 0.4569; 0.3333 0.6633 0.6952; 0.5015 0.9196 0.6925; 0.6607 0.1630 0.2198; 0.8334 0.4127 0.2374; 0.6742 0.9999 0.4666; 0.8333 0.2433 0.4583; 0.6600 0.1650 0.7039; 0.8333 0.4140 0.6889; 0.6726 0.6696 0.2331; 0.8333 0.9192 0.1934; 0.6628 0.4990 0.4570; 0.8334 0.7594 0.4665; 0.6716 0.6666 0.6924; 0.8333 0.9190 0.7268", "Zr": "0.0022 0.4988 0.9663; 0.1636 0.7509 0.9661; 0.3333 0.0069 0.9666; 0.5031 0.7509 0.9661; 0.8333 0.2395 0.9658; 0.6645 0.4988 0.9664", "N": "0.9966 0.9984 0.2421; 0.1674 0.2507 0.2425; 0.9991 0.1668 0.4747; 0.1657 0.4179 0.4748; 0.0069 0.0014 0.7113; 0.1677 0.2518 0.7112; 0.0063 0.1639 0.9848; 0.1686 0.4171 0.9841; 0.9992 0.4995 0.2364; 0.1664 0.7490 0.2361; 0.0020 0.6661 0.4690; 0.1689 0.9153 0.4682; 0.9972 0.4997 0.7152; 0.1655 0.7493 0.7151; 0.9940 0.6683 0.9914; 0.1650 0.9183 0.9921; 0.3333 0.0032 0.2361; 0.4993 0.2508 0.2425; 0.3333 0.1660 0.4763; 0.5010 0.4179 0.4750; 0.3333 0.9988 0.7157; 0.4990 0.2518 0.7112; 0.3333 0.1730 0.9830; 0.4981 0.4171 0.9837; 0.3334 0.4987 0.2418; 0.5003 0.7490 0.2361; 0.3333 0.6678 0.4710; 0.4977 0.9154 0.4682; 0.3333 0.5010 0.7112; 0.5012 0.7493 0.7150; 0.3334 0.6641 0.9878; 0.5016 0.9183 0.9923; 0.6701 0.9984 0.2421; 0.8333 0.2471 0.2362; 0.6675 0.1668 0.4748; 0.8333 0.4157 0.4679; 0.6597 0.0014 0.7113; 0.8333 0.2507 0.7157; 0.6604 0.1638 0.9847; 0.8334 0.4114 0.9932; 0.6675 0.4994 0.2364; 0.8334 0.7557 0.2431; 0.6646 0.6661 0.4688; 0.8333 0.9182 0.4934; 0.6695 0.4998 0.7152; 0.8333 0.7449 0.7100; 0.6726 0.6682 0.9916; 0.8333 0.9185 0.9632"}}, "run_times": ["one route's r²SCAN+rVV10 relaxations and elastic bands in our DFT code, with starts and steps from PET-MAD (96 atoms): 844 s on 8 vCPUs (AMD EPYC 9755).", "a search for paths with PET-MAD, and its r²SCAN+rVV10 saddles in our DFT code, 2 runs (96 atoms): 2,830 to 7,323 s each on 16 vCPUs (AMD EPYC 9755).", "r²SCAN+rVV10 single points in our DFT code, with a search for lower electronic states and Bader charges (96 atoms): 550 s on 8 vCPUs (AMD EPYC 9755).", "the phases, bands and saddle relaxed again in r²SCAN, in our DFT code, with steps from PET-MAD (96 atoms): 299 s on 8 vCPUs (AMD EPYC 9755).", "r²SCAN single points in our DFT code, with a search for lower electronic states (96 atoms): 301 s on 8 vCPUs (AMD EPYC 9755).", "the phases, bands and saddle relaxed again in PBEsol, in our DFT code, with steps from PET-MAD (96 atoms): 284 s on 8 vCPUs (AMD EPYC 9755).", "PBEsol single points in our DFT code, with a search for lower electronic states (96 atoms): 79 s on 8 vCPUs (AMD EPYC 9755).", "the phases, bands and saddle relaxed again in LDA, in our DFT code, with steps from PET-MAD (96 atoms): 280 s on 8 vCPUs (AMD EPYC 9755).", "LDA single points in our DFT code, with a search for lower electronic states (96 atoms): 100 s on 8 vCPUs (AMD EPYC 9755).", "HSE06 single points in our DFT code, with a search for lower electronic states (96 atoms): 34 s on one H100.", "r²SCAN+rVV10 single points in our DFT code, with a search for lower electronic states and Berry phases (96 atoms): 384 s on 8 vCPUs (AMD EPYC 9755).", "r²SCAN single points in our DFT code, with a search for lower electronic states and Berry phases (96 atoms): 331 s on 8 vCPUs (AMD EPYC 9755).", "PBEsol single points in our DFT code, with a search for lower electronic states and Berry phases (96 atoms): 83 s on 8 vCPUs (AMD EPYC 9755).", "LDA single points in our DFT code, with a search for lower electronic states and Berry phases (96 atoms): 99 s on 8 vCPUs (AMD EPYC 9755)."]}